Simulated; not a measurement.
{"formula": "W2Mo3Si3", "space_group": "Ibam", "property": "plasma frequency and Fermi velocity", "method": {"name": "r²SCAN", "program": "The DFT code and BoltzTraP2 26.3.1", "known_error": "In our tests on 28 metals, its plasma frequencies missed the measured ones by 13% in the median and were mostly too high, most of all in the magnets Fe and FeSn, at 1.7 and 2.6 times the measured."}, "notes": ["BoltzTraP2 interpolated the bands from 1219 irreducible k-points. The sums over the Fermi surface are at 300 K, without spin–orbit coupling. The plasma frequency is Drude's, unscreened. All electrons are taken to have one mean free path λ, which isn't calculated. Correlations that make electrons heavier are left out."], "values": {"plasma_frequency_eV": 3.48, "rms_fermi_velocity_1e5_m_per_s": 3.78, "resistivity_times_mean_free_path_1e-16_ohm_m2": 16.2, "lowest_plasma_frequency_eV": 3.33, "highest_plasma_frequency_eV": 3.63, "resistivity_times_mean_free_path_along_best_axis_1e-16_ohm_m2": 14.8, "resistivity_times_mean_free_path_along_worst_axis_1e-16_ohm_m2": 17.8}, "structure": {"cell": {"a": 9.633, "b": 9.65, "c": 4.897}, "sites": [["W", "8j", 0.2239, 0.4246, 0], ["Mo", "4a", 0, 0, 0.25], ["Mo", "8j", 0.0778, 0.7235, 0], ["Si", "4b", 0.5, 0, 0.25], ["Si", "8j", 0.1661, 0.1683, 0]], "relaxed_in": "r²SCAN", "starting_structure": "a calculated one from the Materials Project"}, "ground_state": {"method": "r²SCAN", "program": "dft", "energy_above_hull_meV_per_atom": 18, "magnetic_order": "none"}, "notes_on_the_results": {"notes": ["The plasma frequency is 3.63 eV along a, 3.47 along b and 3.33 along c, with a root mean square of 3.48. On their own k-mesh, these sums have 0.46 states per eV and atom at the Fermi level.", "The resistivity times λ is 14.8 × 10⁻¹⁶ Ω m² along a, 16.2 along b and 17.8 along c, with a harmonic mean of 16.2."]}, "run_times": {"this_property": ["r²SCAN single point with band energies, 8 runs (16 atoms, 192 k-points): from 11 s (bands at 59 k-points) to 29 s (bands at 320 k-points) on 16 vCPUs (AMD EPYC), summing to 3.1 min.", "BoltzTraP2, band interpolation and Boltzmann transport, 4 runs (16 atoms): from 3 s (9 bands, 59 irreducible k-points) to 12 s (10 bands, 1,219 irreducible k-points) on 4 vCPUs (AMD EPYC), summing to 23 s.", "Together these used 51 vCPU-minutes."]}}